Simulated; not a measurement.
{"formula": "Rb2Li2ThSe4", "space_group": "C2/m", "property": "refractive index and optical absorption", "method": {"name": "r²SCAN+rVV10 by independent particles, moved to HSE06's gap, without excitons, local fields, phonons or spin–orbit coupling", "program": "dft", "known_error": "In our tests on 54 crystals with direct gaps over 1.2 eV, it missed the refractive index measured below the gap by 3% on average, while Abbe numbers were about a quarter too high, and absorption near the edge was often only half the measured."}, "notes": ["The onsets share the error of HSE06's gap. In our tests on 150 semiconductors to which it gave 1 to 4 eV, HSE06 missed the measured gap by 0.3 eV on average, and was up to about 1 eV too narrow in ionic ones.", "Coordinates of k are in the reciprocal axes of the conventional cell.", "The remaining notes are on the crystal's structure and ground state.", "The gap in r²SCAN+rVV10 is typically 20 to 30% too narrow, by our tests."], "caution": "Some of these results are doubtful; see the notes after them.", "structure": {"cell": {"a": 15.662, "b": 4.323, "c": 7.955, "beta": 109.87}, "sites": [["Rb", "4i", 0.1387, 0, 0.5637], ["Li", "4i", 0.3171, 0, 0.0121], ["Th", "2a", 0, 0, 0], ["Se", "4i", 0.1961, 0, 0.1671], ["Se", "4i", 0.4818, 0, 0.2348]], "relaxed_in": "r²SCAN+rVV10", "starting_structure": "a calculated one from the Alexandria database"}, "values": {"refractive_index_at_long_wavelengths": 2.19, "electronic_permittivity": 4.79, "refractive_index_at_589_nm": 2.31, "refractive_index_at_589_nm_by_polarisation": {"at 6° from c": 2.24, "nearly perpendicular to the bc plane": 2.33, "along b": 2.36}, "birefringence_at_long_wavelengths": 0.089, "birefringence_at_589_nm": 0.117, "abbe_number": 12, "onset_of_direct_absorption_at_1_per_μm_eV": 3.23, "onset_above_band_gap_eV": 0.29, "onset_of_direct_absorption_at_10_per_μm_eV": 3.69, "direct_absorption_at_589_nm_per_μm": 0, "efficiency_of_an_ideal_solar_cell_0.5_μm_thick_by_direct_absorption_percent": 2.8}, "ground_state": {"method": "r²SCAN+rVV10", "program": "dft", "energy_above_hull_meV_per_atom": 0, "magnetic_order": "none"}, "notes_on_the_results": {"notes": ["Every transition is moved up by 0.36 eV, which makes the least direct gap 2.96 eV, as in HSE06. That is also its band gap, to within 0.02 eV.", "The transition across r²SCAN+rVV10's least direct gap, at the zone-boundary point k = (1, 0, 0), is forbidden or nearly so: its Kane energy 2|p|²/m is under 0.01 eV. The first transition at that point whose mean Kane energy is 1 eV or more lies 0.71 eV higher.", "Some polarisation reaches 1 per μm at 3.20 eV, and at 3.85 eV all of them do, a spread of 0.65 eV. The first polarisation lies at 4° from c and the last nearly perpendicular to the bc plane, 83° apart.", "Up to 10 eV, the mean ε₂, smoothed by 0.1 eV, has peaks of 7.6 at 4.8 eV and 7.0 at 6.9 eV.", "Sunlight (AM1.5G) offers 2.2 mA/cm² above the band gap of 2.94 eV, of which a film 500 nm thick on a mirror, with no reflection at its front, absorbs 1.2. With only the radiative loss of a perfect absorber with that gap, a film's efficiency would be 2.8%.", "Spin–orbit coupling, which is left out, narrows the least direct gap by 0.06 eV, and may move the onsets by as much."]}, "run_times": {"this_property": ["HSE06 single point with band energies (9 atoms, 36 k-points, bands at 4 k-points): 16 s on 16 vCPUs (Intel Xeon).", "r²SCAN+rVV10 single point with independent-particle optics (9 atoms, 80 k-points, 108 bands, k·p interpolation between the k-points): 55 s on 4 vCPUs (AMD EPYC).", "r²SCAN+rVV10 single point with independent-particle optics (9 atoms, 80 k-points, 1 k-point for the optics, 32 empty bands): 32 s on 4 vCPUs (AMD EPYC).", "Together these used 10 vCPU-minutes."]}}